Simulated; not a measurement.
{"formula": "Ca4P2Se", "space_group": "Fd-3m", "property": "relaxed structure and formation energy", "method": {"name": "r²SCAN+rVV10", "program": "dft", "known_error": "On compounds with a large volume per atom in our tests, it missed measured formation enthalpies by 0.06 eV per atom and volumes by 1.7% on average. Its competing phases and elements may have used one too. Put on one zero, their energies agreed within 0.13 meV per atom in nine of ten, but about one magnetic run in fifty ended in another state."}, "notes": ["A learned potential took the relaxation's first steps, and DFT finished it. No distortion of lower symmetry was looked for, except any that an order of spins or orbitals brings, so the crystal may be unstable against one.", "The hull is built from a list of measured and predicted phases of these elements, in the same method. Most of those were relaxed by a learned potential and then loosely by DFT, which in a few left the potential's cell as it was.", "The formation energy is relative to fcc Ca, black P (measured enthalpies usually start from red P or else from white P, which lies higher) and trigonal Se.", "Our list of phases has no other structure of this formula, so none was compared.", "The gap in r²SCAN+rVV10 is typically 20 to 30% too narrow, by our tests."], "structure": {"origin_choice": 2, "cell": {"a": 12.003}, "sites": [["Ca", "32e", 0.2355, 0.2355, 0.2355], ["P", "16c", 0, 0, 0], ["Se", "8b", 0.375, 0.375, 0.375]], "relaxed_in": "r²SCAN+rVV10", "before_relaxation": {"source": "a calculated one from the Alexandria database", "space_group": "Fd-3m", "origin_choice": 2, "cell": {"a": 12.069}, "sites": [["Ca", "32e", 0.2352, 0.2352, 0.2352], ["P", "16c", 0, 0, 0], ["Se", "8b", 0.375, 0.375, 0.375]]}}, "values": {"formation_energy_eV_per_atom": -1.523, "energy_above_hull_meV_per_atom": 96, "cohesive_energy_eV_per_atom": 4.19, "band_gap_eV": 1.59, "gap_is_direct": true, "least_direct_gap_eV": 1.59, "density_g_per_cm3": 2.31, "volume_Å3_per_atom": 30.88, "magnetic_order": "none", "dimensions_of_bonding": 3, "is_polar": false, "nearest_neighbours_Å": {"Ca–P": 2.84, "Ca–Se": 2.9}, "neighbours": {"Ca": "3 P at 2.84 Å and 1 Se at 2.90 Å [CaP₃Se tetrahedron, angles 97 to 120°]", "P": "6 Ca at 2.84 Å", "Se": "4 Ca at 2.90 Å"}, "shortest_distances_of_other_pairs_Å": {"Ca–Ca": 3.75}, "lowest_mixture_of_other_formulas": [{"formula": "Ca3P2", "space_group": "C2/m", "share_of_atoms": 0.714, "formation_energy_eV_per_atom": -1.333, "structure_is_from": "OQMD"}, {"formula": "CaSe", "space_group": "Fm-3m", "share_of_atoms": 0.286, "formation_energy_eV_per_atom": -2.337, "structure_is_from": "the Materials Project"}], "energy_above_that_mixture_meV_per_atom": 96}, "notes_on_the_results": {"notes": ["Through its 3 P and 1 Se, Ca shares edges with 3 Ca, and corners with 12 Ca (Ca–P/Se–Ca 97 to 180°).", "No moments survive from a start with parallel spins.", "The band gap is direct, at Γ. The valence bands are as high at L, to within 0.01 eV."]}, "run_times": {"relaxation_and_ground_state": ["The learned potential PET-MAD, first guess at the structure, which DFT may not use (14 atoms): 11 s on 4 vCPUs (AMD EPYC).", "r²SCAN+rVV10 single point, 2 runs (14 atoms): 13 s (3×3×3 k-mesh, spin-polarised) and 13 s (5×5×5 k-mesh) on 4 vCPUs (AMD EPYC).", "r²SCAN+rVV10 relaxation (14 atoms, 3×3×3 k-mesh, 4 steps): 12 s on 4 vCPUs (Intel Xeon).", "r²SCAN+rVV10 single point with band energies, 2 runs (14 atoms, 3×3×3 k-mesh): 13 s (bands at 12 k-points) and 20 s (bands at 22 k-points) on 4 vCPUs (AMD EPYC).", "Together these used 5.5 vCPU-minutes."]}}